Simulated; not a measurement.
{"formula": "Ba3ThF10", "space_group": "Cmcm", "property": "band gap", "method": {"name": "HSE06, without phonons or spin–orbit coupling, but for the values that name the coupling", "program": "dft"}, "notes": ["The change that spin–orbit coupling makes to the gap is from HSE06 made self-consistent with it."], "structure": {"cell": {"a": 11.149, "b": 13.561, "c": 6.36}, "sites": [["Ba", "4c", 0, 0.1082, 0.25], ["Ba", "8g", 0.218, 0.3918, 0.25], ["Th", "4c", 0, 0.6804, 0.25], ["F", "8e", 0.1353, 0, 0], ["F", "8f", 0, 0.4022, 0.0564], ["F", "8g", 0.1743, 0.5881, 0.25], ["F", "16h", 0.1246, 0.2239, 0.5264]], "relaxed_in": "r²SCAN", "starting_structure": "a guess, made by putting other elements into another crystal's structure, and relaxing or resizing it with learned potentials"}, "values": {"band_gap_eV": 8.79, "gap_type": "direct", "valence_top_at": "Γ", "conduction_bottom_at": "Γ", "least_direct_gap_eV": 8.79, "band_gap_with_spin_orbit_eV": 8.6, "least_direct_gap_with_spin_orbit_eV": 8.6}, "ground_state": {"method": "r²SCAN", "program": "dft", "energy_above_hull_meV_per_atom": 0, "band_gap_eV": 7.42, "band_gap_with_spin_orbit_eV": 7.25, "magnetic_order": "none"}, "notes_on_the_results": {"on_the_method": {"known_error": "In our tests on 19 halides to which it gave over 6 eV, HSE06 was 2 eV narrower than the measured gap on average."}}, "run_times": {"this_property": ["HSE06 single point with band energies, 2 runs (28 atoms): 39 s (8 k-points, bands at 1 k-point) and 53 s (3×3×3 k-mesh, bands at 6 k-points) on 16 vCPUs (Intel Xeon).", "HSE06+SOC single point with band energies (28 atoms, 8 k-points, bands at 1 k-point): 96 s on 32 vCPUs (Intel Xeon).", "Together these used 76 vCPU-minutes."]}}